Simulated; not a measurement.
{"formula": "Cs2TcF6", "space_group": "P-3m1", "property": "band gap and magnetic moments under pressure", "method": {"name": "r²SCAN, from cells of slightly less and more volume with the shape and atoms relaxed, at 0 K", "program": "dft", "known_error": "In our tests of r²SCAN on nine mostly stiff crystals without moments, the gap's dE/d ln V was on average 1.0 eV from the measured one and its dE/dP 7 meV per GPa, though a soft crystal's error per GPa can be many times that, and those tests say nothing of a magnet's slopes."}, "notes": ["The remaining notes are on the crystal's structure and ground state.", "r²SCAN can choose the wrong magnetic order, or give one to a crystal that really has none."], "caution": "Some of these results are doubtful; see the notes after them.", "structure": {"cell": {"a": 6.264, "c": 4.984}, "sites": [["Cs", "2d", "1/3", "2/3", 0.2972], ["Tc", "1a", 0, 0, 0], ["F", "6i", 0.1496, 0.8504, 0.7842]], "relaxed_in": "r²SCAN", "starting_structure": "a measured one from the Crystallography Open Database"}, "values": {"gap_slope_with_pressure_meV_per_GPa": -14.4, "gap_slope_with_log_volume_eV": 0.36, "least_direct_gap_slope_with_log_volume_eV": 0.33, "log_moment_slope_with_log_volume": 0.01, "hydrostatic_bulk_modulus_GPa": 24.9}, "ground_state": {"method": "r²SCAN", "program": "dft", "energy_above_hull_meV_per_atom": 0, "band_gap_eV": 2.88, "magnetic_order": "antiferromagnetic"}, "notes_on_the_results": {"notes": ["With 2% less and more volume (steps of 0.02 in ln V), and the shape and atoms relaxed, in the same magnetic order, the pressure changes by +0.54 and −0.46 GPa, which is a bulk modulus of 24.9 GPa. Each 1% of volume changes a by 0.23% and c by 0.53%.", "The r²SCAN gap changes by −7 meV when squeezed and by +7 meV when stretched, so dE/d ln V is 0.36 eV and dE/dP is −14.4 meV per GPa.", "The least direct gap changes by −7 meV when squeezed and by +7 meV when stretched, so its dE/d ln V is 0.33 eV and its dE/dP is −13.3 meV per GPa.", "The integral of the spin density's size, which is 0.35 μB per atom, changes by −0.02% when squeezed and by +0.01% when stretched, so d ln m/d ln V is 0.01.", "A slope of under 1 eV in the volume is within the method's error, so even its sign is unsure.", "The remaining notes are on the crystal's structure and ground state.", "An estimate puts this formula's other structure higher. It rests on a stored DFT result in the DFT code's r²SCAN.", "Without a U, the gap in r²SCAN of a compound with moments on an open d shell can be several times too narrow."]}, "run_times": {"this_property": ["r²SCAN relaxation in a fixed cell, 7 runs (18 atoms, 144 k-points, spin-polarised): from 17 s (2 steps) to 36 s (4 steps) on 16 vCPUs (AMD EPYC), summing to 2.8 min.", "r²SCAN single point with band energies, 3 runs (18 atoms, 144 k-points, bands at 43 k-points, spin-polarised): 13 to 18 s each on 16 vCPUs (AMD EPYC), summing to 48 s.", "Together these used 57 vCPU-minutes."]}}